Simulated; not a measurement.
{"formula": "AgCrNpO6", "space_group": "P-31c", "property": "magnetic ground state among collinear orders", "method": {"name": "r²SCAN+U (U = 1 eV on Cr and 1 eV on Np)", "program": "dft", "known_error": "On oxides and halides with a U in our tests, it told rightly whether a magnet has a net moment or is an antiferromagnet in 158 of 184, missed measured ordered moments by 0.3 μB on average, and gave an order to 10 of 11 that really have none."}, "notes": ["The moments are spins alone, and a site's is that within a sphere whose radius is about 0.4 of its atom's shortest bond.", "The values with spin–orbit coupling rest on a further run, with no atom moved and the spins started along c. All the others leave it out. A small change in an actinide's spin doesn't show that the coupling matters little.", "The polarisation is averaged over about 0.1 eV.", "The moments on neptunium are the spins alone, without the orbital moment, which opposes the spin and is usually as large or larger. The real moments on neptunium, and their order, may be quite different, or they may vanish."], "caution": "Some of these results are doubtful; see the notes after them.", "structure": {"cell": {"a": 5.271, "c": 9.28}, "sites": [["Ag", "2b", 0, 0, 0], ["Cr", "2c", "1/3", "2/3", 0.25], ["Np", "2d", "2/3", "1/3", 0.25], ["O", "12i", 0.0207, 0.3737, 0.1375]], "relaxed_in": "r²SCAN+U (U = 1 eV on Cr and 1 eV on Np)", "starting_structure": "a calculated one from the Alexandria database"}, "values": {"magnetic_order": "ferrimagnetic", "kind_of_order_is_decided_in_this_method": true, "net_moment_μB_per_formula_unit": 2.0, "magnetisation_T": 0.21, "site_moments_μB": {"Ag": -0.41, "Cr": 1.75, "Np": 1.16, "O": -0.19}, "spin_polarisation_at_fermi_level_percent": 100, "whole_band_gap_of_the_insulating_spin_eV": 2.51, "with_spin_orbit": {"sizes_of_spin_moments_μB": {"Ag": 0.4, "Cr": 1.76, "Np": 1.05, "O": 0.18}, "net_spin_moment_μB_per_formula_unit": 1.96}, "without_it_on_the_same_k_points": {"sizes_of_spin_moments_μB": {"Ag": 0.41, "Cr": 1.75, "Np": 1.16, "O": 0.19}, "net_spin_moment_μB_per_formula_unit": 2.0}, "list_of_orders": [{"order": "parallel spins on Cr and Np with Ag opposed", "energy_meV_per_magnetic_atom": 0}, {"order": "Cr opposed to Np (spins opposed in all of the Cr–Np pairs at 3.04 Å, all at 4.64 Å and none of the Cr–Cr pairs at 5.27 Å)", "energy_meV_per_magnetic_atom": 29}, {"order": "spins opposed in none of the Cr–Np pairs at 3.04 Å, all at 4.64 Å and none of the Cr–Cr pairs at 5.27 Å (no moment on Ag)", "energy_meV_per_magnetic_atom": 29}]}, "ground_state": {"method": "r²SCAN+U", "program": "dft", "energy_above_hull_meV_per_atom": 112}, "notes_on_the_results": {"notes": ["By their coarse meshes of k-points, the list's energies can be several meV off.", "This is the lowest state found from 21 collinear starts. The list's distances and energies, per Cr or Np atom, are from rougher runs with fewer k-points, on the structure relaxed from parallel spins. With the two compared states relaxed and with the full k-points, the best other state whose large spins aren't parallel lies 25 meV per Cr or Np atom higher. The list leaves out further states, from +55 up.", "The electrons with a U may settle in several states, and this is the lowest that a search found in this cell.", "It is a half-metal, with its gap in the minority spin.", "The crystal comes out as a metal with its U, which suits insulators: a U favours moments, and an order of charges or orbitals that would open a gap can be missed."]}}